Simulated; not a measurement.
{"material": "amorphous Zr₅₀Hf₂₇La₂₃ oxide", "nominal_atomic_percent": {"Hf": 9.36, "La": 7.97, "O": 65.34, "Zr": 17.33}, "how_its_cells_were_made": "The learned potential PET-MAD-S 1.6 cooled 6 melts of about 100 atoms (starting temperature 4200 to 4500 K) at 92 to 99 K/ps, with its pressure corrected to DFT's, to 45% of their starting temperature, and then to 300 K in a few ps. VASP, in r²SCAN+rVV10 without spin, then relaxed each glass's atoms and volume at 0 K. Springs kept the hot anions from pairing. So fast a quench leaves more disorder than a real glass has, and the composition may really crystallise or unmix.", "cell": "Number 3 of 6. One cell's values scatter about the glass's.", "atoms_in_the_cell": {"Hf": 10, "La": 8, "O": 66, "Zr": 17}, "structure": {"method": "A learned potential's quench, last relaxed in r²SCAN+rVV10 by our DFT code.", "cubic_cell_side_angstrom": 11.082, "positions_angstrom": {"Hf": [[10.94, 5.92, 0.77], [4.64, 10.17, 7.86], [6.84, 4.25, 6.05], [0.63, 4.02, 5.03], [9.08, 5.7, 4.0], [2.13, 8.29, 9.82], [9.78, 10.91, 5.2], [4.61, 8.59, 1.44], [3.68, 2.64, 8.81], [9.75, 4.72, 7.31]], "La": [[0.56, 9.51, 2.57], [0.46, 7.84, 6.39], [5.77, 0.49, 10.97], [8.03, 4.23, 10.38], [5.4, 6.55, 9.48], [8.23, 2.27, 2.78], [8.0, 7.91, 1.63], [7.06, 7.82, 6.4]], "O": [[1.79, 2.39, 5.18], [7.72, 6.9, 8.67], [0.05, 6.01, 4.36], [3.28, 10.13, 9.42], [1.45, 9.41, 0.14], [9.56, 9.76, 1.57], [11.06, 0.33, 10.13], [9.38, 8.94, 7.22], [6.67, 2.12, 6.08], [4.7, 4.76, 0.1], [1.67, 0.3, 1.77], [5.39, 8.4, 8.12], [4.97, 4.26, 5.3], [1.73, 5.07, 1.64], [8.87, 1.8, 9.6], [8.0, 3.75, 7.83], [2.42, 7.3, 5.19], [5.73, 5.64, 7.19], [8.97, 9.85, 9.71], [8.92, 0.52, 7.06], [4.28, 4.3, 2.57], [7.51, 4.31, 4.08], [9.24, 5.71, 2.03], [10.64, 0.79, 3.72], [5.49, 1.56, 3.05], [3.78, 1.87, 10.85], [0.78, 5.22, 6.65], [3.99, 1.18, 4.89], [10.54, 9.19, 4.68], [9.88, 3.62, 5.68], [7.61, 0.77, 1.07], [0.52, 8.97, 8.59], [6.28, 9.25, 0.59], [7.97, 0.23, 4.3], [0.49, 7.27, 2.15], [1.18, 6.52, 10.27], [10.06, 1.74, 1.12], [8.17, 7.4, 3.98], [9.67, 7.23, 10.99], [10.5, 6.4, 8.23], [3.02, 9.69, 6.56], [6.26, 0.07, 8.62], [2.72, 2.36, 2.6], [4.97, 7.29, 5.33], [2.34, 10.5, 4.21], [3.74, 1.08, 7.47], [7.13, 3.57, 1.25], [3.21, 4.2, 7.53], [0.36, 0.01, 6.56], [4.92, 9.95, 3.38], [2.77, 6.82, 8.04], [8.38, 5.77, 6.11], [3.83, 7.74, 10.89], [2.56, 4.84, 4.57], [11.02, 3.66, 8.48], [3.03, 8.11, 2.85], [1.34, 2.45, 0.49], [3.91, 10.58, 1.0], [6.97, 6.08, 0.15], [10.83, 3.6, 3.23], [5.56, 10.0, 5.92], [5.67, 7.08, 2.25], [5.76, 2.63, 9.03], [1.8, 1.62, 9.12], [10.3, 4.23, 10.92], [2.49, 4.08, 9.94]], "Zr": [[3.09, 3.71, 0.84], [9.34, 7.84, 9.12], [3.75, 3.15, 4.22], [3.83, 8.85, 4.81], [2.31, 0.55, 6.07], [6.04, 0.52, 4.76], [2.17, 0.28, 10.76], [10.32, 10.6, 8.29], [5.9, 5.13, 1.68], [9.25, 0.04, 0.23], [3.79, 5.82, 6.26], [7.43, 1.64, 8.03], [0.57, 2.01, 2.37], [1.53, 5.24, 8.63], [3.54, 0.38, 2.81], [11.07, 2.46, 10.08], [1.91, 6.41, 3.24]]}}, "density": {"method": "The volume that VASP's r²SCAN+rVV10 gave after the learned potential's quench.", "known_error": "It was 4% from the measured density (root mean square) in 45 oxide glasses and dense films.", "g_per_cm3": 6.71}, "thermal_conductivity": {"method": "Calculated by the harmonic theory of Allen and Feldman, in r²SCAN+rVV10 without spin, by our plane-wave PAW DFT code. That relaxed the cell's atoms again at its volume, to 0.003 eV/Å, and found its force constants by perturbation theory, at 500 eV and Γ. They were interpolated to 4×4×4 wavevectors, with the long-ranged forces of the Born charges. A mode's diffusivity sums its couplings to the others by the heat flux, and we gave that sum's delta function a Gaussian's standard deviation of 1 meV, which is four spacings of the lower half of the modes. The modes have Bose–Einstein statistics, and the structure is frozen at every temperature. Anharmonicity, the long free paths of sound waves, any electrons' heat and a film's interfaces are left out.", "known_error": "It usually reads low, and it failed its check on films. For about 55 bulk oxide glasses at room temperature, it gave a median 0.8 of the measured value, and 0.65 to 1.1 for eight in ten. About a quarter of those were measured as diffusivities, which we multiplied by our own heat capacities. For 19 oxide and nitride films the median was 0.8 too, but that range was 0.5 to 1.6, and it predicted the changes between one laboratory's films no better than assuming none. In–Zn and In–Ga–Zn oxides read 0.45 to 0.75, and no oxide of Hf or Zr could be checked. Other temperatures are nearly unchecked, and the cold values can be much lower still, as Si₃N₄'s was at 100 K.", "cautions": ["Some of these results are doubtful; see the notes after them."], "at_300_k_w_per_m_k": 0.848, "along_x_y_and_z_at_300_k_w_per_m_k": [0.869, 0.821, 0.853], "by_temperature_w_per_m_k": {"100 K": 0.433, "150 K": 0.597, "200 K": 0.713, "250 K": 0.793, "300 K": 0.848, "400 K": 0.915, "500 K": 0.952, "600 K": 0.974}, "notes_on_the_results": {"cautions": ["In this cell, some interpolated modes away from Γ are imaginary, and are left out."]}}, "dielectric_response": {"method": "Perturbation theory in r²SCAN+rVV10 by our DFT code, on a shifted 2×2×2 mesh, with the ions' part from the harmonic modes at Γ. One soft mode can dominate that part in a cell.", "known_error": "These weren't themselves checked against measurements. In 356 oxide cells both constants were a median 2% above those of a method in VASP, whose static constant erred by about 25% against measured oxides. That one was 1.6 to 1.8 times too high for five of nine films with much La or Zr, and only 0.4 to 0.6 of the four highest measured constants, those of Nb₂O₅, SrTa₂O₆, LaLuO₃ and a bismuth borate.", "electronic_dielectric_constant": 4.46, "static_dielectric_constant": 26.1, "mean_born_charges_e": {"Hf": 5.01, "La": 4.3, "O": -2.59, "Zr": 5.07}}, "run_times": ["r²SCAN+rVV10 relaxation, perturbation theory with a field and Allen–Feldman sums in our DFT code (101 atoms): 719 s on 16 vCPUs (AMD EPYC)."]}